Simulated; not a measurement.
{"formula": "Sb2Se3", "space_group": "R-3m", "property": "quasiparticle band gap", "method": {"name": "G₀W₀ from HSE06, without phonons or spin–orbit coupling, but for the values that name the coupling", "program": "dft", "known_error": "In our tests on six crystals whose gaps in r²SCAN are too narrow to start from, G₀W₀ from HSE06 without spin–orbit coupling was 0.1 to 0.5 eV wider than the measured gap."}, "notes": ["For the gap with spin–orbit coupling, each band edge is moved as the coupling moves it in r²SCAN.", "The DFT code gives the quasiparticle levels, and our own scripts extrapolate them in plane waves and k-points and interpolate them onto a denser mesh of k-points."], "caution": "The crystal's structure or ground state is in some doubt; see the notes after the results.", "values": {"band_gap_eV": 0.42, "gap_type": "direct", "valence_top_at": "Γ", "conduction_bottom_at": "Γ", "least_direct_gap_eV": 0.42, "numerical_error_eV": 0.06, "quasiparticle_weight_at_valence_top": 0.76, "quasiparticle_weight_at_conduction_bottom": 0.78, "gap_between_the_same_states_in_HSE06_eV": 0.31, "gap_between_the_same_states_with_bare_exchange_eV": 3.6, "band_gap_with_spin_orbit_eV": 0.3, "least_direct_gap_with_spin_orbit_eV": 0.3}, "measured": ["Measured on Sb2Se3 (phase not stated): band gap 1.2 eV (direct, approximate value).", "Measured on Sb2Se3 (Pnma): band gap 1.2 eV (300 K).", "Measured on Sb2Se3 (phase not stated): band gap 1.2 eV (direct, approximate).", "Measured on Sb2Se3 (Pnma): smallest direct gap 1.22 eV.", "Measured on Sb2Se3 (orthorhombic, Pnma): smallest direct gap 1.17 eV (298 K)."], "structure": {"cell": {"a": 4.03, "c": 28.992}, "sites": [["Sb", "6c", 0, 0, 0.3981], ["Se", "3a", 0, 0, 0], ["Se", "6c", 0, 0, 0.2153]], "relaxed_in": "r²SCAN+rVV10", "starting_structure": "a calculated one from the Open Quantum Materials Database"}, "ground_state": {"method": "r²SCAN+rVV10", "program": "dft", "energy_above_hull_meV_per_atom": 17, "band_gap_eV": 0.15, "band_gap_with_spin_orbit_eV": 0.0, "magnetic_order": "none"}, "notes_on_the_results": {"notes": ["On 128 k-points, with the screening and the empty bands cut off at 100 eV, G₀W₀'s gap is an unconverged 0.28 eV. Extrapolating the mesh, from 50 and 128 points, changes that by 0.00 eV. Extrapolating the basis, by runs with harder PAW files and cutoffs of up to 260 eV on a coarser mesh, and by a remainder that is fitted to higher cutoffs in small cells, changes it by +0.13 eV. The numerical error is about ±0.06 eV, mostly from the basis.", "With the coupling, r²SCAN's least direct gap is 0.05 eV. Its bands are taken not to be inverted, since the states on the gap's two sides don't exchange their weights on the elements.", "The remaining notes are on the crystal's structure and ground state.", "The crystal lies 17 meV per atom above another structure of this formula, a measured one (COD 1537807) in space group Pnma, whose strongest bonds, judged by their lengths, form chains."]}, "run_times": {"this_property": ["G₀W₀@HSE06 quasiparticle energies with their ground state, 2 runs (5 atoms, 348 bands, 100 eV screening cutoff): 11 s (4 k-points) and 51 s (50 k-points) on 4 vCPUs (AMD EPYC).", "G₀W₀@HSE06 quasiparticle energies with their ground state, 4 runs (5 atoms): from 7 s (4 k-points, 377 bands, 105 eV screening cutoff) to 32 s (128 k-points, 348 bands, 100 eV screening cutoff) on 16 vCPUs (AMD EPYC), summing to 65 s.", "r²SCAN+rVV10 single point with band energies (5 atoms, 200 k-points, bands at 24 k-points): 7 s on 4 vCPUs (AMD EPYC).", "r²SCAN single point, 2 runs (5 atoms): 5 s (100 k-points) and 6 s (392 k-points) on 4 vCPUs (AMD EPYC).", "r²SCAN single point with band energies, 4 runs (5 atoms): from 5 s (200 k-points, bands at 3 k-points) to 8 s (200 k-points, bands at 104 k-points) on 4 vCPUs (AMD EPYC), summing to 24 s.", "r²SCAN+SOC single point with band energies (5 atoms, 121 k-points, with a search for the band edges over many further k-points): 9 s on 16 vCPUs (AMD EPYC).", "r²SCAN+SOC single point with band energies (5 atoms, 121 k-points, bands at 7 k-points): 11 s on 4 vCPUs (AMD EPYC).", "Together these used 27 vCPU-minutes."]}}